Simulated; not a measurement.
{"formula": "V5Ru6As", "space_group": "Immm", "property": "orbital make-up of the electronic states", "method": {"name": "r²SCAN, with Löwdin's projections of the states", "program": "our DFT code", "known_error": "In our tests on 61 crystals, our DFT code and VASP agreed within 0.05 eV on a centre and 1 point on a share nine times in ten, but another choice of orbitals often changes a share by 10 to 60% of itself, and typically moves a centre by 0.1 eV, or by 0.3 for an early metal's d and 0.7 for a metal's p."}, "notes": ["Our DFT code projects the states on free atoms' orbitals, made orthogonal by Löwdin's method, and our own script averages over energy, so counts and shares are approximate.", "A shell's centre is the mean energy of the middle 80% of its filled states, over all its element's atoms, and its marks are the means around their 10% and 90% points. Its count includes its share of the bonds, so a formally empty shell has one too.", "Energies are from the Fermi level, and states are counted down to −12 eV, or −17 for V 3d, As 4s and As 4p. A shell may have gaps between its marks, so its centre is a mean and needn't be a level. Weight in a distant band can pull a mark far out, and the centre too.", "Densities of states are of both spins, and are converged to about 5%, except beside narrow peaks and in dips. Those at the Fermi level are averaged over about 0.1 eV, so beside a steep edge they take in its tail.", "The rest of the states lies in shells that aren't named, such as most elements' outer s, or in no orbital, as between the atoms. Most metals' empty p shells aren't projected on, so their neighbours' counts and shares take in part of that weight.", "The remaining notes are on the crystal's structure and ground state.", "r²SCAN can give a metal moments that are too large, or that the real one lacks, and can choose the wrong order."], "caution": "The crystal's structure or ground state is in some doubt; see the notes after the results.", "values": {"filled_shells": {"V 3d": {"electrons_per_atom": 3.8, "centre_eV": -2.41, "lower_mark_eV": -4.7, "upper_mark_eV": -0.4}, "Ru 4d": {"electrons_per_atom": 7.3, "centre_eV": -3.19, "lower_mark_eV": -5.2, "upper_mark_eV": -1.3}, "As 4s": {"electrons_per_atom": 1.5, "centre_eV": -12.95, "lower_mark_eV": -13.5, "upper_mark_eV": -5.7}, "As 4p": {"electrons_per_atom": 3.5, "centre_eV": -5.73, "lower_mark_eV": -7.2, "upper_mark_eV": -1.7}}, "states_at_the_fermi_level_per_eV_per_atom": 0.63, "mean_states_per_eV_per_atom_in_ranges_from_the_fermi_level": {"−1.5 to 0 eV": 0.75, "−0.3 to 0 eV": 0.68, "0 to 0.3 eV": 0.71, "0 to 1.5 eV": 1.38}, "shares_at_the_fermi_level_percent": {"V 3d": 59, "Ru 4d": 34, "As 4s": 1, "As 4p": 1, "the rest": 5}, "states_at_the_fermi_level_per_eV_per_atom_of_its_element": {"V 3d": 0.9, "Ru 4d": 0.43, "As 4s": 0.056, "As 4p": 0.052}}, "structure": {"cell": {"a": 4.114, "b": 6.377, "c": 12.301}, "sites": [["V", "2a", 0, 0, 0], ["V", "4i", 0, 0, 0.3174], ["V", "4j", 0.5, 0, 0.1464], ["Ru", "4h", 0, 0.2249, 0.5], ["Ru", "8l", 0, 0.2644, 0.1682], ["As", "2d", 0.5, 0, 0.5]], "relaxed_in": "r²SCAN", "starting_structure": "a calculated one from the Alexandria database"}, "ground_state": {"method": "r²SCAN", "program": "our DFT code", "energy_above_hull_meV_per_atom": 45, "magnetic_order": "antiferromagnetic", "kind_of_order_is_decided_in_this_method": false}, "notes_on_the_results": {"notes": ["Within 1.5 eV of the Fermi level the density of states, per eV and atom and averaged over about 0.1 eV, is highest (2.20) at +1.15 eV. Within 1.5 eV of the Fermi level it is lowest (0.58) at −0.45 eV.", "The remaining notes are on the crystal's structure and ground state.", "The magnetic order is undecided, since the lowest states are too close to rank with confidence."]}, "run_times": {"this_property": ["Our DFT code, r²SCAN single point with density of states (24 atoms, 245 k-points, 1,296-point k-mesh for the density of states, spin-polarised): 3.4 min on 16 vCPUs (AMD EPYC)."]}}